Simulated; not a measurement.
{"formula": "Y3IrAl3Si2", "space_group": "P-62m", "property": "Bader charges", "method": {"name": "r²SCAN, with Bader's analysis of the density", "program": "our DFT code", "known_error": "In our tests on over 100 crystals, our DFT code's and VASP's mean charges of an element differed by 0.01 e in the median, and by about 0.3 e at most, in perchlorates, where our DFT code's match a calculation with all the electrons."}, "notes": ["A Bader charge is not an oxidation state: in a salt it's usually smaller, and in an alloy it also counts how the atoms share the space.", "Our own script averages the atoms' charges, and gives any maximum of the density on a bond between two like atoms of a non-metal or metalloid to those atoms.", "Electrons between the atoms, as in an electride, count as an atom's unless the density has a maximum there.", "The values leave out spin–orbit coupling."], "values": {"mean_charges_e": {"Y": 1.6, "Ir": -4.28, "Al": 1.41, "Si": -2.37}, "mean_basin_volumes_Å3": {"Y": 15.3, "Ir": 37.6, "Al": 10.0, "Si": 30.1}}, "structure": {"cell": {"a": 6.898, "c": 4.221}, "sites": [["Y", "3f", 0.417, 0, 0], ["Ir", "1a", 0, 0, 0], ["Al", "3g", 0.7695, 0, 0.5], ["Si", "2d", "1/3", "2/3", 0.5]], "relaxed_in": "r²SCAN", "starting_structure": "a calculated one from the Open Quantum Materials Database"}, "ground_state": {"method": "r²SCAN", "program": "our DFT code", "energy_above_hull_meV_per_atom": 0, "magnetic_order": "none"}, "run_times": {"this_property": ["Our DFT code, r²SCAN single point with Bader charges (9 atoms, 588 k-points): 24 s on 4 vCPUs (AMD EPYC)."]}}